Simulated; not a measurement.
{"formula": "SrMn2CrF8", "space_group": "Cmmm", "property": "magnetocrystalline anisotropy and orbital moments", "method": {"name": "r²SCAN with spin–orbit coupling, in the projected form, by second variation", "program": "dft", "known_error": "Our tests hardly cover such a crystal, and so don't give its error. r²SCAN has no unique form for spins that can tilt. On 60 random magnets with small cells, in the DFT code but with older PAW data and coarser k-meshes, the spin–orbit part in its multicollinear form, which we trust less, differed from the projected form's by a median of 21%, and had the other sign for 6. In the projected form, second variation came within 10% of self-consistent runs for 56 of the 58 of those that had both."}, "notes": ["These values belong to the calculated collinear order, which may well not be the real one, and another order would have others.", "The anisotropy is for 0 K, and includes the dipolar energy. We haven't tested the orbital moments against measurements.", "An element's sites are numbered as they come in the structure.", "The remaining notes are on the crystal's structure and ground state.", "In our tests on five chlorides and bromides, the gap in r²SCAN with a U was up to 1.5 eV too narrow. We have tested no fluoride, whose gap may be several eV too narrow.", "r²SCAN+U can choose the wrong magnetic order, or give one to a crystal that really has none."], "caution": "Some of these results are doubtful; see the notes after them.", "values": {"anisotropy_constant_MJ_per_m3": 0.37, "anisotropy_energy_meV_per_magnetic_atom": 0.14, "easy_axis": "b", "hard_axis": "a", "direction_is_clear_of_the_known_error": null, "orbital_moments_μB": {"spins along b": {"Mn": 0.002, "Cr": -0.035}, "spins along c": {"Mn": 0.002, "Cr": -0.011}}}, "structure": {"cell": {"a": 7.025, "b": 7.389, "c": 6.79}, "sites": [["Sr", "2a", 0, 0, 0], ["Mn", "4l", 0, 0.5, 0.2631], ["Cr", "2d", 0, 0, 0.5], ["F", "4i", 0, 0.327, 0], ["F", "4j", 0, 0.3159, 0.5], ["F", "8o", 0.1983, 0, 0.2843]], "relaxed_in": "r²SCAN+U (U = 1.7 eV on Mn and 1 eV on Cr)", "starting_structure": "a calculated one from the Alexandria database"}, "ground_state": {"method": "r²SCAN+U", "program": "dft", "energy_above_hull_meV_per_atom": 78, "magnetic_order": "antiferromagnetic"}, "notes_on_the_results": {"notes": ["In the calculated order, spins are parallel out to 3.22 Å, and opposed in all of the Mn–Mn pairs at 3.57 Å and in all of the Cr–Mn pairs at 3.86 Å. The real crystal's pattern can be another.", "These values may be far off, even in sign, since it is an insulator whose Cr has 4 of one spin's d orbitals, and none of the other's, over 80% full.", "Spin–orbit coupling is added to the collinear state by second variation. In r²SCAN the spin moments within atomic spheres are Mn ±4.24, Cr ±3.15, F2 ±0.05 μB. This calculation leaves out the U, so its moments and gap differ from the ground state's. The magnetic atoms are taken to be those of Mn and Cr. Without spin–orbit coupling, and on a rough k-mesh, the gap is about 1.4 eV.", "The easiest direction comes out as b. Spins along c cost 0.137 meV per magnetic atom more, and along a, the hardest, 0.149. The barrier between the first two is K = 0.374 MJ/m³. In our tests on insulators semilocal functionals have missed by as much as this K, so which direction is easiest is in some doubt.", "In meV per magnetic atom, the energy along c less that along b is made of +0.153 from spin–orbit coupling in second variation and −0.016 from the dipolar fields between the atoms (without a sample's shape). Half the change in each element's spin–orbit energy is Sr +0.001, Mn −0.004, Cr +0.158, F −0.001. That splits what two elements cause together equally between them, and would add up to the first part if second order were exact.", "Orbital moments are means over a site's atoms, projected on orthogonalised (Löwdin) atomic orbitals, in second variation, and positive where parallel to the atom's spin.", "The dipolar part is summed over the spin density of the run without spin–orbit coupling. It leaves out each atom's field on itself, taking an atom to be all the points that lie nearest to it. With touching spheres as the atoms, it would be −0.001 meV per magnetic atom, in place of −0.016.", "In its projected form, r²SCAN sees the spin density only along the direction that is being tested, so a tilt of the spins away from that direction has no exchange field.", "The finest k-mesh has 240 points, with a smearing of 0.05 eV. The directions are compared by their free energies at that smearing. The PAW data and the cutoff, of 627 eV, are the defaults of the DFT code."]}, "run_times": {"this_property": ["r²SCAN single point (24 atoms, 30 k-points, spin-polarised): 42 s on 4 vCPUs (Intel Xeon).", "NumPy and SciPy, dipolar sum over the spin density: 22 s on 4 vCPUs (Intel Xeon).", "r²SCAN single point with force-theorem magnetic anisotropy, continued from the converged state, 2 runs (24 atoms, 30 k-points, spin-polarised): 3.5 min and 8.2 min (240-point k-mesh for the non-self-consistent bands) on 4 vCPUs (Intel Xeon).", "Together these used 51 vCPU-minutes."]}}